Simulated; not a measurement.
{"formula": "Hf5Ge3", "space_group": "P6_3/mcm", "property": "plasma frequency and Fermi velocity", "method": {"name": "r²SCAN", "program": "The DFT code and BoltzTraP2 26.3.1", "known_error": "In our tests on 28 metals, its plasma frequencies missed the measured ones by 13% in the median and were mostly too high, most of all in the magnets Fe and FeSn, at 1.7 and 2.6 times the measured."}, "notes": ["BoltzTraP2 interpolated the bands from 429 irreducible k-points. The sums over the Fermi surface are at 300 K, without spin–orbit coupling. The plasma frequency is Drude's, unscreened. All electrons are taken to have one mean free path λ, which isn't calculated. Correlations that make electrons heavier are left out."], "values": {"plasma_frequency_eV": 3.05, "rms_fermi_velocity_1e5_m_per_s": 4.27, "resistivity_times_mean_free_path_1e-16_ohm_m2": 23.7, "lowest_plasma_frequency_eV": 2.57, "highest_plasma_frequency_eV": 3.84, "resistivity_times_mean_free_path_along_best_axis_1e-16_ohm_m2": 15.8, "resistivity_times_mean_free_path_along_worst_axis_1e-16_ohm_m2": 31.7}, "structure": {"cell": {"a": 7.96, "c": 5.531}, "sites": [["Hf", "4d", "1/3", "2/3", 0], ["Hf", "6g", 0.2525, 0, 0.25], ["Ge", "6g", 0.6109, 0, 0.25]], "relaxed_in": "r²SCAN", "starting_structure": "a calculated one from the Materials Project"}, "ground_state": {"method": "r²SCAN", "program": "dft", "energy_above_hull_meV_per_atom": 8, "magnetic_order": "none"}, "notes_on_the_results": {"notes": ["The plasma frequency is 2.57 eV in the ab plane and 3.84 along c, with a root mean square of 3.05.", "The resistivity times λ is 31.7 × 10⁻¹⁶ Ω m² in the ab plane and 15.8 along c, with a harmonic mean of 23.7."]}, "run_times": {"this_property": ["r²SCAN single point with band energies, 7 runs (16 atoms, 175 k-points): from 16 s (bands at 84 k-points) to 2.3 min (bands at 429 k-points) on 16 vCPUs, summing to 7.2 min.", "BoltzTraP2, band interpolation and Boltzmann transport, 4 runs (16 atoms): from 2 s (7 bands, 35 irreducible k-points) to 4 s (8 bands, 429 irreducible k-points) on 4 vCPUs (AMD EPYC), summing to 10 s.", "Together these used 1.9 vCPU-hours."]}}